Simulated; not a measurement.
{"formula": "PdPtAgAl", "space_group": "P4mm", "property": "Bader charges", "method": {"name": "r²SCAN, with Bader's analysis of the density", "program": "our DFT code", "known_error": "In our tests on over 100 crystals, our DFT code's and VASP's mean charges of an element differed by 0.01 e in the median, and by about 0.3 e at most, in perchlorates, where our DFT code's match a calculation with all the electrons."}, "notes": ["A Bader charge is not an oxidation state: in a salt it's usually smaller, and in an alloy it also counts how the atoms share the space.", "Our own script averages the atoms' charges, and gives any maximum of the density on a bond between two like atoms of a non-metal or metalloid to those atoms.", "Electrons between the atoms, as in an electride, count as an atom's unless the density has a maximum there.", "The values leave out spin–orbit coupling."], "values": {"mean_charges_e": {"Pd": -0.97, "Pt": -1.31, "Ag": 0.13, "Al": 2.14}, "mean_basin_volumes_Å3": {"Pd": 18.8, "Pt": 20.8, "Ag": 16.0, "Al": 4.9}}, "structure": {"cell": {"a": 2.894, "c": 7.227}, "sites": [["Pd", "1a", 0, 0, 0], ["Pt", "1a", 0, 0, 0.4317], ["Ag", "1b", 0.5, 0.5, 0.7199], ["Al", "1b", 0.5, 0.5, 0.2174]], "relaxed_in": "r²SCAN", "starting_structure": "a calculated one from the Alexandria database"}, "ground_state": {"method": "r²SCAN", "program": "our DFT code", "energy_above_hull_meV_per_atom": 14, "magnetic_order": "none"}, "run_times": {"this_property": ["Our DFT code, r²SCAN single point with Bader charges (4 atoms, 3,468 k-points): 23 s on 4 vCPUs (AMD EPYC)."]}}